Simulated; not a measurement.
{"formula": "Ca2Pd4Sn3Sb", "space_group": "P-4m2", "property": "Mössbauer parameters", "of": {"nucleus": "121Sb"}, "method": {"name": "r²SCAN", "program": "dft", "known_error": "In our tests its isomer shifts missed 16 measured ones by 0.5 mm/s on average, and its quadrupole couplings missed 83 measured ones of various elements, three of them Sb's, by 10% in the median."}, "notes": ["The parameters are for atoms at rest. Velocities are for the γ ray of 37.13 keV. The coupling is eQVzz, for the ground level's tabulated quadrupole moment Q of −543 mb (Stone, IAEA, INDC(NDS)-0833, 2021).", "The isomer shift is against InSb, from the density at the nucleus by a straight line that is fitted to the measured shifts of 16 sites. In our tests that line put InSb itself at +0.47 mm/s, and not at zero. How well it ranks similar crystals hasn't been tested.", "Spin–orbit coupling is left out, which can move the gradients at and beside Sn and Sb. In our tests it moved some heavy elements' by next to nothing, and Bi's in Bi₂Se₃ by over half."], "structure": {"cell": {"a": 4.581, "c": 10.731}, "sites": [["Ca", "2g", 0, 0.5, 0.2427], ["Pd", "1a", 0, 0, 0], ["Pd", "1b", 0.5, 0.5, 0], ["Pd", "2g", 0, 0.5, 0.6334], ["Sn", "1c", 0.5, 0.5, 0.5], ["Sn", "2g", 0, 0.5, 0.8764], ["Sb", "1d", 0, 0, 0.5]], "relaxed_in": "r²SCAN", "starting_structure": "a calculated one from the Alexandria database"}, "values": {"sites": {"Sb": {"isomer_shift_mm_per_s": 0.1, "quadrupole_coupling_mm_per_s": 6.8, "Vzz_1e21_V_per_m2": -15.5, "asymmetry": 0, "Vzz_axis": "along c"}}}, "ground_state": {"method": "r²SCAN", "program": "dft", "energy_above_hull_meV_per_atom": 65, "magnetic_order": "none"}, "notes_on_the_results": {"notes": ["By Löwdin's projections, Sb's valence shell holds 1.61 s and 3.48 p electrons, of which the p orbital along the axis of Vzz holds 1.32 electrons, and the two across it 1.08 each on average. These counts move charge from anions to cations, so they compare only between sites with like neighbours, and to about 0.03 electron. In our tests such counts followed large changes of a gradient, but not always those of about 10%. In a few test crystals an s electron was worth about −19 mm/s of shift, and a p electron +1."]}, "run_times": {"this_property": ["r²SCAN single point with electric field gradients (10 atoms, 1,690 k-points): 28 s on 16 vCPUs (Intel Xeon).", "r²SCAN single point with electric field gradients (10 atoms, 784 k-points): 73 s on 4 vCPUs (Intel Xeon).", "r²SCAN single point (10 atoms, 384 k-points): 56 s on 4 vCPUs (Intel Xeon).", "Together these used 16 vCPU-minutes."]}}